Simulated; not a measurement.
{"material": "amorphous Hf₀.₆Y₀.₄O₁.₈ on InP", "family": "amorphous insulators on silicon, germanium and other cubic channels", "design": {"channel": "InP", "host": "Hf", "guest": "Y", "share": 0.4, "nitrogen": 0}, "what": "one periodic stack of amorphous Hf₀.₆Y₀.₄O₁.₈ and InP(001), with two interfaces", "formula": "Hf30In48Y20O102P40", "method": "A stack is periodic, with two abrupt interfaces on InP(001), and has no native oxide, interlayer, hydrogen or fixed charge. Both of the channel's faces end in In. The insulator has just enough extra anions to take the electrons of the faces' cut bonds. The insulator was melted and quenched between the faces by the learned potential PET-MAD, with every mass set to 25 u, under restraints that keep the channel whole, its back bonds free of anions, the anions apart and the film unpolarised. Then r²SCAN relaxed it for up to about eight steps at one k-point, with the channel's inner planes held, and lined up the two sides by the potentials at their atoms. The insulator's edges are medians over 6 cells of the glass alone, which PET-MAD quenched and r²SCAN relaxed. They are from PBE0 with 1/ε∞ of exact exchange, in one snapshot of PET-MAD's zero-point and 300 K vibrations. The channel's edges are HSE06's at r²SCAN's lattice, with the valence edge raised as spin–orbit coupling raises r²SCAN's. The code is our DFT code, but for the channel's lattice and spin–orbit shift and the glass's ε∞, which are VASP's.", "check_against_measurements": {"summary": "This method failed its check, against internal photoemission from one group on 12 channels and photoemission from seven groups on silicon. Between channels, a change in the insulator's conduction edge over the channel's valence edge was 0.68 eV off (root mean square), where 0.5 was allowed and predicting no change gives 0.70. A change of insulator was 0.69 eV off for electrons, against 0.64, and 0.87 for holes, against 0.92. Without silica, both were about twice as far off as predicting no change. Against internal photoemission, the conduction edges of insulators other than silica lay 0.5 eV too low on silicon, on average, and 0.5 eV too high on germanium. Barriers for holes were 0.7 eV too high on average, and Al₂O₃'s and HfO₂'s on silicon 0.9 to 2.3 eV too high. Nine of the alloy channels weren't compared, SiGe among them. The channel's gap, which the barrier for electrons subtracts, is unchecked, as are the density, the permittivity and the bonds.", "properties": {}}, "caveats": ["The potential feels no long-range field, and it sets where the ions near the interface end up, and so the interface's dipole. Melting eight pairs again in r²SCAN moved their mean barriers by up to 0.7 eV, and the standard errors leave that out.", "A stack has a gap if r²SCAN gives it over 0.3 eV at its one k-point. The others are averaged in, and the mean is unsound if they are the majority.", "By our own rule, a cell is partly crystallised if its cations' strongest Bragg peak is over half a perfect crystal's. Glassy ones have 0.15 to 0.4 of it, and some lie between.", "The hybrid's gaps of these glasses can miss those of real films by about 2 eV either way. Silica's is 9.9 eV against a measured 8.9 (Afanas'ev and Stesmans, 2000)."], "this_stack": {"electron_barrier_ev": 2.749, "hole_barrier_ev": 2.148, "r2scan_gap_at_one_k_point_ev": 1.73}, "mean_of_all_stacks": {"electron_barrier_ev": 2.725, "hole_barrier_ev": 2.173, "percent_with_a_gap": 100.0}, "partly_crystallised": false, "strongest_bragg_peak_of_the_cations": 0.317, "mean_atom_of_the_channel_faces": {"bonds_to_insulator_anions": 2.438, "bonds_to_insulator_cations": 0.188, "bonds_along_the_face": 0.0, "share_with_under_four_bonds": 0.0}, "largest_force_left_ev_angstrom": 0.07, "quench_ps": 13.8, "structure_from_learned_potential": {"lattice_angstrom": [[11.81, 0.0, 0.0], [0.0, 11.81, 0.0], [0.0, 0.0, 31.491]], "sites_fractional": [["In", 0.0001, 0.0278, 0.4664], ["In", 0.2606, 0.2462, 0.4685], ["In", 0.9789, 0.4639, 0.4749], ["In", 0.25, 0.7558, 0.4631], ["In", 0.4563, 0.015, 0.4788], ["In", 0.732, 0.2417, 0.468], ["In", 0.496, 0.5099, 0.478], ["In", 0.7303, 0.7366, 0.4706], ["P", 0.1222, 0.371, 0.4243], ["P", 0.3733, 0.1235, 0.4171], ["P", 0.1092, 0.8751, 0.4231], ["P", 0.3748, 0.6208, 0.4217], ["P", 0.6144, 0.3806, 0.4229], ["P", 0.8642, 0.1294, 0.4192], ["P", 0.6088, 0.8759, 0.4266], ["P", 0.8767, 0.6188, 0.4279], ["In", 0.9989, 0.2504, 0.3747], ["In", 0.2436, 0.9942, 0.3746], ["In", 0.9929, 0.7437, 0.3757], ["In", 0.2456, 0.4967, 0.3758], ["In", 0.5025, 0.252, 0.3738], ["In", 0.7399, 0.9907, 0.3767], ["In", 0.5009, 0.7505, 0.3753], ["In", 0.7491, 0.4985, 0.3766], ["P", 0.125, 0.125, 0.3281], ["P", 0.375, 0.375, 0.3281], ["P", 0.125, 0.625, 0.3281], ["P", 0.375, 0.875, 0.3281], ["P", 0.625, 0.125, 0.3281], ["P", 0.875, 0.375, 0.3281], ["P", 0.625, 0.625, 0.3281], ["P", 0.875, 0.875, 0.3281], ["In", 0.0, 0.0, 0.2813], ["In", 0.25, 0.25, 0.2813], ["In", 0.0, 0.5, 0.2813], ["In", 0.25, 0.75, 0.2813], ["In", 0.5, 0.0, 0.2813], ["In", 0.75, 0.25, 0.2813], ["In", 0.5, 0.5, 0.2813], ["In", 0.75, 0.75, 0.2813], ["P", 0.125, 0.375, 0.2344], ["P", 0.375, 0.125, 0.2344], ["P", 0.125, 0.875, 0.2344], ["P", 0.375, 0.625, 0.2344], ["P", 0.625, 0.375, 0.2344], ["P", 0.875, 0.125, 0.2344], ["P", 0.625, 0.875, 0.2344], ["P", 0.875, 0.625, 0.2344], ["In", 0.0, 0.25, 0.1875], ["In", 0.25, 0.0, 0.1875], ["In", 0.0, 0.75, 0.1875], ["In", 0.25, 0.5, 0.1875], ["In", 0.5, 0.25, 0.1875], ["In", 0.75, 0.0, 0.1875], ["In", 0.5, 0.75, 0.1875], ["In", 0.75, 0.5, 0.1875], ["P", 0.125, 0.125, 0.1406], ["P", 0.375, 0.375, 0.1406], ["P", 0.125, 0.625, 0.1406], ["P", 0.375, 0.875, 0.1406], ["P", 0.625, 0.125, 0.1406], ["P", 0.875, 0.375, 0.1406], ["P", 0.625, 0.625, 0.1406], ["P", 0.875, 0.875, 0.1406], ["In", 0.002, 0.999, 0.0942], ["In", 0.2544, 0.2503, 0.0926], ["In", 0.0016, 0.4989, 0.0909], ["In", 0.252, 0.7495, 0.0957], ["In", 0.5004, 0.9989, 0.094], ["In", 0.7549, 0.248, 0.0931], ["In", 0.4955, 0.5035, 0.0936], ["In", 0.753, 0.7484, 0.0936], ["P", 0.1415, 0.3831, 0.042], ["P", 0.3815, 0.1246, 0.0445], ["P", 0.144, 0.8863, 0.0507], ["P", 0.3783, 0.6377, 0.0466], ["P", 0.6308, 0.3841, 0.0485], ["P", 0.8838, 0.1249, 0.0448], ["P", 0.6317, 0.88, 0.0474], ["P", 0.8848, 0.6358, 0.0431], ["In", 0.044, 0.2239, 0.0029], ["In", 0.2602, 0.0037, 0.9933], ["In", 0.0238, 0.7747, 0.0011], ["In", 0.2517, 0.5339, 0.9944], ["In", 0.5316, 0.2377, 0.0048], ["In", 0.7656, 0.9906, 0.9971], ["In", 0.5132, 0.7579, 0.999], ["In", 0.7327, 0.5305, 0.002], ["O", 0.5916, 0.3979, 0.519], ["O", 0.3885, 0.0005, 0.9398], ["O", 0.4827, 0.2493, 0.9424], ["O", 0.6166, 0.6335, 0.9717], ["O", 0.7686, 0.3156, 0.6649], ["Y", 0.5152, 0.61, 0.9125], ["Y", 0.5672, 0.0662, 0.9192], ["O", 0.6417, 0.0924, 0.6616], ["O", 0.1059, 0.2877, 0.8246], ["Hf", 0.7024, 0.2087, 0.6165], ["O", 0.4973, 0.6341, 0.7504], ["O", 0.0415, 0.3036, 0.7471], ["O", 0.9932, 0.852, 0.7318], ["Y", 0.1409, 0.4405, 0.7766], ["O", 0.4246, 0.7599, 0.9406], ["O", 0.476, 0.4097, 0.6892], ["Hf", 0.5621, 0.878, 0.8211], ["O", 0.707, 0.8902, 0.86], ["Y", 0.3073, 0.9757, 0.744], ["O", 0.4068, 0.617, 0.6688], ["O", 0.3128, 0.7782, 0.5992], ["O", 0.7694, 0.436, 0.948], ["O", 0.5595, 0.1378, 0.5819], ["O", 0.6825, 0.5741, 0.8777], ["O", 0.2945, 0.5697, 0.7895], ["O", 0.8086, 0.3231, 0.753], ["O", 0.532, 0.6724, 0.5123], ["Y", 0.0065, 0.6638, 0.7018], ["Y", 0.3839, 0.2506, 0.7213], ["Hf", 0.798, 0.3337, 0.8165], ["Y", 0.6377, 0.3772, 0.7287], ["O", 0.3096, 0.878, 0.5051], ["Hf", 0.9248, 0.3014, 0.7003], ["O", 0.1858, 0.5514, 0.6028], ["O", 0.4617, 0.4671, 0.8731], ["Hf", 0.3253, 0.7145, 0.8205], ["Hf", 0.3831, 0.3545, 0.9091], ["O", 0.8988, 0.9981, 0.8909], ["O", 0.4821, 0.9264, 0.7686], ["O", 0.0824, 0.4604, 0.5334], ["O", 0.5011, 0.9158, 0.5328], ["O", 0.4933, 0.6935, 0.8381], ["O", 0.5561, 0.0551, 0.8431], ["O", 0.0155, 0.2617, 0.6469], ["O", 0.2887, 0.646, 0.5219], ["Hf", 0.6494, 0.6745, 0.7276], ["O", 0.3412, 0.3918, 0.5025], ["O", 0.3727, 0.4909, 0.95], ["O", 0.2674, 0.3866, 0.733], ["Y", 0.5188, 0.5007, 0.6294], ["O", 0.944, 0.1254, 0.7228], ["O", 0.1556, 0.2083, 0.5784], ["O", 0.6689, 0.5406, 0.6837], ["Y", 0.2129, 0.0584, 0.5442], ["O", 0.8577, 0.4915, 0.8297], ["O", 0.0983, 0.7417, 0.6397], ["O", 0.8098, 0.263, 0.5723], ["Y", 0.0761, 0.8802, 0.8191], ["O", 0.7869, 0.9455, 0.7076], ["Hf", 0.3777, 0.5193, 0.7294], ["O", 0.1155, 0.0874, 0.9711], ["O", 0.7602, 0.0353, 0.5922], ["O", 0.9036, 0.931, 0.6366], ["O", 0.9261, 0.895, 0.9675], ["Hf", 0.811, 0.5071, 0.6481], ["Hf", 0.4628, 0.0716, 0.6324], ["O", 0.237, 0.8264, 0.787], ["O", 0.386, 0.2154, 0.6464], ["Hf", 0.2552, 0.4948, 0.5465], ["O", 0.3642, 0.1426, 0.7859], ["Hf", 0.0538, 0.3168, 0.8902], ["Y", 0.0094, 0.6176, 0.5877], ["O", 0.6693, 0.1464, 0.9764], ["O", 0.564, 0.9255, 0.6123], ["Y", 0.7954, 0.2543, 0.9369], ["Hf", 0.0134, 0.1594, 0.7822], ["Hf", 0.8253, 0.8681, 0.7673], ["O", 0.8937, 0.4618, 0.5912], ["O", 0.5638, 0.1978, 0.7475], ["O", 0.9589, 0.7489, 0.5483], ["O", 0.1323, 0.129, 0.4883], ["O", 0.1412, 0.0532, 0.792], ["Hf", 0.7236, 0.9182, 0.6438], ["Hf", 0.9189, 0.8969, 0.5696], ["Y", 0.8246, 0.8312, 0.9103], ["Hf", 0.0608, 0.9909, 0.9177], ["O", 0.6911, 0.5493, 0.5983], ["O", 0.6819, 0.9262, 0.9446], ["Hf", 0.6465, 0.997, 0.5469], ["Y", 0.4601, 0.8053, 0.6535], ["O", 0.1126, 0.0052, 0.6642], ["Y", 0.4658, 0.2911, 0.5529], ["Hf", 0.9638, 0.978, 0.6924], ["O", 0.8286, 0.7001, 0.7309], ["Hf", 0.4079, 0.7678, 0.5448], ["O", 0.7607, 0.7963, 0.6026], ["O", 0.9764, 0.2862, 0.9479], ["O", 0.1814, 0.8803, 0.9494], ["O", 0.1232, 0.6433, 0.9665], ["O", 0.2828, 0.8214, 0.679], ["Hf", 0.3194, 0.87, 0.9084], ["Y", 0.6078, 0.0241, 0.7286], ["Hf", 0.8318, 0.5145, 0.8952], ["O", 0.9044, 0.7599, 0.8116], ["Y", 0.1918, 0.1727, 0.6478], ["O", 0.3675, 0.1497, 0.5179], ["Y", 0.5548, 0.5232, 0.8154], ["O", 0.192, 0.9677, 0.8731], ["O", 0.709, 0.9931, 0.7871], ["O", 0.7026, 0.5354, 0.7697], ["O", 0.9309, 0.4692, 0.6919], ["Hf", 0.7861, 0.0435, 0.8454], ["O", 0.2535, 0.1279, 0.7104], ["O", 0.8442, 0.3674, 0.5008], ["O", 0.2317, 0.7083, 0.8739], ["O", 0.0924, 0.9336, 0.577], ["O", 0.7222, 0.8432, 0.526], ["O", 0.9004, 0.6555, 0.9203], ["O", 0.0735, 0.1445, 0.8866], ["O", 0.3864, 0.4431, 0.5831], ["O", 0.3045, 0.0183, 0.6102], ["Y", 0.2361, 0.1438, 0.8453], ["Hf", 0.5078, 0.1961, 0.8136], ["Y", 0.9944, 0.3011, 0.5776], ["O", 0.0381, 0.5017, 0.8869], ["O", 0.6133, 0.3473, 0.5992], ["O", 0.6341, 0.3258, 0.8211], ["O", 0.0128, 0.5747, 0.766], ["O", 0.2174, 0.3256, 0.9055], ["O", 0.901, 0.6436, 0.6438], ["Hf", 0.2448, 0.6503, 0.6509], ["O", 0.4056, 0.8761, 0.8535], ["O", 0.9248, 0.9834, 0.8007], ["Hf", 0.8623, 0.6128, 0.7865], ["O", 0.4008, 0.2345, 0.8609], ["O", 0.4487, 0.9883, 0.6878], ["Hf", 0.6693, 0.6975, 0.5636], ["O", 0.5164, 0.6971, 0.594], ["O", 0.1903, 0.5881, 0.7037], ["Hf", 0.1896, 0.8896, 0.6278], ["O", 0.7483, 0.5921, 0.5215], ["O", 0.6266, 0.8025, 0.6845], ["O", 0.6359, 0.1077, 0.4987], ["O", 0.6746, 0.7782, 0.7803], ["Hf", 0.0775, 0.6595, 0.9058], ["O", 0.9164, 0.0015, 0.5218], ["O", 0.0252, 0.8175, 0.8872], ["O", 0.8674, 0.3391, 0.88], ["O", 0.7166, 0.152, 0.8876], ["O", 0.4752, 0.4091, 0.769], ["Hf", 0.7393, 0.4281, 0.551], ["O", 0.8745, 0.1837, 0.8189]]}, "structure_after_r2scan": {"lattice_angstrom": [[11.81, 0.0, 0.0], [0.0, 11.81, 0.0], [0.0, 0.0, 31.491]], "sites_fractional": [["In", 0.9992, 0.0238, 0.4663], ["In", 0.2577, 0.243, 0.4688], ["In", 0.973, 0.4662, 0.4759], ["In", 0.2454, 0.7556, 0.4635], ["In", 0.4736, 0.0308, 0.4754], ["In", 0.7335, 0.2393, 0.4685], ["In", 0.4942, 0.5051, 0.4782], ["In", 0.7071, 0.7342, 0.4717], ["P", 0.1188, 0.3726, 0.4254], ["P", 0.3701, 0.1265, 0.4157], ["P", 0.1067, 0.8731, 0.422], ["P", 0.3732, 0.6212, 0.4228], ["P", 0.6143, 0.3782, 0.4235], ["P", 0.8645, 0.1284, 0.4193], ["P", 0.606, 0.8808, 0.4249], ["P", 0.8661, 0.6217, 0.43], ["In", 0.9993, 0.2508, 0.3753], ["In", 0.2424, 0.9923, 0.3747], ["In", 0.988, 0.7394, 0.3763], ["In", 0.2446, 0.4962, 0.3765], ["In", 0.5025, 0.2525, 0.3736], ["In", 0.7409, 0.991, 0.3762], ["In", 0.4988, 0.7498, 0.3755], ["In", 0.7484, 0.4976, 0.3773], ["P", 0.125, 0.125, 0.3281], ["P", 0.375, 0.375, 0.3281], ["P", 0.125, 0.625, 0.3281], ["P", 0.375, 0.875, 0.3281], ["P", 0.625, 0.125, 0.3281], ["P", 0.875, 0.375, 0.3281], ["P", 0.625, 0.625, 0.3281], ["P", 0.875, 0.875, 0.3281], ["In", 0.0, 0.0, 0.2813], ["In", 0.25, 0.25, 0.2813], ["In", 0.0, 0.5, 0.2813], ["In", 0.25, 0.75, 0.2813], ["In", 0.5, 0.0, 0.2813], ["In", 0.75, 0.25, 0.2813], ["In", 0.5, 0.5, 0.2813], ["In", 0.75, 0.75, 0.2813], ["P", 0.125, 0.375, 0.2344], ["P", 0.375, 0.125, 0.2344], ["P", 0.125, 0.875, 0.2344], ["P", 0.375, 0.625, 0.2344], ["P", 0.625, 0.375, 0.2344], ["P", 0.875, 0.125, 0.2344], ["P", 0.625, 0.875, 0.2344], ["P", 0.875, 0.625, 0.2344], ["In", 0.0, 0.25, 0.1875], ["In", 0.25, 0.0, 0.1875], ["In", 0.0, 0.75, 0.1875], ["In", 0.25, 0.5, 0.1875], ["In", 0.5, 0.25, 0.1875], ["In", 0.75, 0.0, 0.1875], ["In", 0.5, 0.75, 0.1875], ["In", 0.75, 0.5, 0.1875], ["P", 0.125, 0.125, 0.1406], ["P", 0.375, 0.375, 0.1406], ["P", 0.125, 0.625, 0.1406], ["P", 0.375, 0.875, 0.1406], ["P", 0.625, 0.125, 0.1406], ["P", 0.875, 0.375, 0.1406], ["P", 0.625, 0.625, 0.1406], ["P", 0.875, 0.875, 0.1406], ["In", 0.0028, 0.9977, 0.0942], ["In", 0.255, 0.2497, 0.0926], ["In", 0.0011, 0.4992, 0.0902], ["In", 0.2544, 0.7465, 0.0958], ["In", 0.5009, 0.998, 0.0939], ["In", 0.7558, 0.2467, 0.0929], ["In", 0.4974, 0.5014, 0.0935], ["In", 0.7564, 0.7448, 0.0928], ["P", 0.141, 0.3801, 0.0417], ["P", 0.382, 0.1238, 0.0444], ["P", 0.1475, 0.886, 0.0518], ["P", 0.3798, 0.6344, 0.0461], ["P", 0.6326, 0.3828, 0.0479], ["P", 0.8835, 0.121, 0.0444], ["P", 0.6311, 0.8762, 0.0477], ["P", 0.8902, 0.6379, 0.0411], ["In", 0.0453, 0.218, 0.0028], ["In", 0.2618, 0.9995, 0.9935], ["In", 0.0391, 0.7778, 0.9976], ["In", 0.2542, 0.5272, 0.9943], ["In", 0.5332, 0.235, 0.0044], ["In", 0.7648, 0.985, 0.9973], ["In", 0.5154, 0.7532, 0.9983], ["In", 0.7365, 0.5286, 0.0015], ["O", 0.5902, 0.396, 0.52], ["O", 0.3862, 0.9906, 0.9407], ["O", 0.4843, 0.2407, 0.9415], ["O", 0.6188, 0.6295, 0.9708], ["O", 0.77, 0.3054, 0.6648], ["Y", 0.5127, 0.6001, 0.9131], ["Y", 0.5666, 0.0589, 0.9199], ["O", 0.6408, 0.0817, 0.6614], ["O", 0.1046, 0.2771, 0.8252], ["Hf", 0.7026, 0.2005, 0.6163], ["O", 0.4954, 0.6266, 0.7496], ["O", 0.0392, 0.2971, 0.7485], ["O", 0.9926, 0.843, 0.7316], ["Y", 0.14, 0.4323, 0.7783], ["O", 0.4223, 0.7506, 0.9407], ["O", 0.4727, 0.4023, 0.6894], ["Hf", 0.5617, 0.8676, 0.8216], ["O", 0.7078, 0.8793, 0.8596], ["Y", 0.3052, 0.97, 0.7452], ["O", 0.4068, 0.6102, 0.6677], ["O", 0.3154, 0.7737, 0.5984], ["O", 0.7692, 0.429, 0.9482], ["O", 0.5572, 0.1312, 0.5822], ["O", 0.6786, 0.562, 0.8776], ["O", 0.293, 0.5647, 0.7895], ["O", 0.807, 0.3171, 0.7532], ["O", 0.5469, 0.6721, 0.5081], ["Y", 0.0066, 0.6556, 0.7017], ["Y", 0.3816, 0.2436, 0.7222], ["Hf", 0.7959, 0.3255, 0.8165], ["Y", 0.6348, 0.3695, 0.7296], ["O", 0.2885, 0.8639, 0.5113], ["Hf", 0.9252, 0.2934, 0.7009], ["O", 0.1849, 0.5449, 0.6022], ["O", 0.4577, 0.4594, 0.8726], ["Hf", 0.3249, 0.709, 0.8205], ["Hf", 0.3821, 0.3452, 0.9087], ["O", 0.8982, 0.9897, 0.8899], ["O", 0.4802, 0.9171, 0.7695], ["O", 0.08, 0.4605, 0.5328], ["O", 0.4917, 0.9153, 0.5282], ["O", 0.4938, 0.6878, 0.8372], ["O", 0.5569, 0.0459, 0.844], ["O", 0.0171, 0.2534, 0.6473], ["O", 0.3045, 0.6315, 0.5222], ["Hf", 0.6477, 0.6663, 0.7274], ["O", 0.341, 0.3858, 0.5021], ["O", 0.3751, 0.481, 0.9504], ["O", 0.266, 0.3797, 0.7346], ["Y", 0.5184, 0.4914, 0.6301], ["O", 0.9445, 0.118, 0.7231], ["O", 0.157, 0.2012, 0.5775], ["O", 0.668, 0.531, 0.6843], ["Y", 0.2181, 0.0471, 0.5428], ["O", 0.8561, 0.4833, 0.8295], ["O", 0.0978, 0.7337, 0.6387], ["O", 0.8099, 0.2531, 0.5721], ["Y", 0.0742, 0.8726, 0.8197], ["O", 0.787, 0.9371, 0.7079], ["Hf", 0.3751, 0.5132, 0.7291], ["O", 0.1166, 0.0813, 0.9709], ["O", 0.7583, 0.0264, 0.5917], ["O", 0.9023, 0.9299, 0.6369], ["O", 0.9303, 0.8928, 0.966], ["Hf", 0.8114, 0.4979, 0.6489], ["Hf", 0.4619, 0.065, 0.6331], ["O", 0.2351, 0.8205, 0.7877], ["O", 0.3858, 0.2075, 0.6472], ["Hf", 0.2555, 0.4867, 0.5468], ["O", 0.3632, 0.1313, 0.7864], ["Hf", 0.0528, 0.3079, 0.8903], ["Y", 0.0077, 0.6101, 0.5871], ["O", 0.6688, 0.14, 0.9768], ["O", 0.5627, 0.918, 0.6097], ["Y", 0.7946, 0.247, 0.9374], ["Hf", 0.012, 0.1516, 0.7828], ["Hf", 0.8246, 0.8594, 0.7673], ["O", 0.8931, 0.4521, 0.5923], ["O", 0.5608, 0.1878, 0.7477], ["O", 0.9601, 0.7463, 0.5491], ["O", 0.1346, 0.1203, 0.4876], ["O", 0.1398, 0.045, 0.7926], ["Hf", 0.7247, 0.9114, 0.644], ["Hf", 0.9193, 0.8946, 0.5698], ["Y", 0.825, 0.8231, 0.91], ["Hf", 0.0578, 0.9833, 0.9183], ["O", 0.6898, 0.5406, 0.6], ["O", 0.683, 0.9191, 0.9447], ["Hf", 0.6383, 0.9882, 0.5484], ["Y", 0.4592, 0.7977, 0.6521], ["O", 0.1138, 0.9948, 0.6654], ["Y", 0.4653, 0.2851, 0.5529], ["Hf", 0.9645, 0.9704, 0.693], ["O", 0.8273, 0.6912, 0.7308], ["Hf", 0.4082, 0.7637, 0.5438], ["O", 0.7641, 0.7888, 0.6035], ["O", 0.9758, 0.2793, 0.9481], ["O", 0.1776, 0.87, 0.9511], ["O", 0.1253, 0.6344, 0.965], ["O", 0.2823, 0.8112, 0.6778], ["Hf", 0.3163, 0.8604, 0.9089], ["Y", 0.6053, 0.013, 0.7286], ["Hf", 0.8286, 0.5059, 0.8948], ["O", 0.9035, 0.7503, 0.8114], ["Y", 0.1924, 0.163, 0.6474], ["O", 0.3693, 0.1463, 0.5168], ["Y", 0.5521, 0.5156, 0.8156], ["O", 0.1909, 0.9592, 0.8743], ["O", 0.7072, 0.9845, 0.7872], ["O", 0.7001, 0.5288, 0.7699], ["O", 0.9312, 0.4609, 0.6926], ["Hf", 0.7839, 0.0351, 0.8453], ["O", 0.2517, 0.1214, 0.7108], ["O", 0.8425, 0.3625, 0.5007], ["O", 0.2309, 0.6999, 0.8736], ["O", 0.0903, 0.9328, 0.5781], ["O", 0.7156, 0.8385, 0.5274], ["O", 0.8996, 0.6456, 0.919], ["O", 0.0706, 0.1357, 0.8868], ["O", 0.3855, 0.4343, 0.5836], ["O", 0.3045, 0.0117, 0.6103], ["Y", 0.2343, 0.1343, 0.846], ["Hf", 0.5072, 0.1847, 0.8139], ["Y", 0.9951, 0.2918, 0.5786], ["O", 0.0421, 0.4918, 0.8853], ["O", 0.6131, 0.3383, 0.5998], ["O", 0.6324, 0.3155, 0.8203], ["O", 0.0129, 0.5662, 0.766], ["O", 0.2168, 0.315, 0.906], ["O", 0.9005, 0.6346, 0.6442], ["Hf", 0.2446, 0.6432, 0.6505], ["O", 0.4046, 0.8684, 0.8548], ["O", 0.9235, 0.9754, 0.8003], ["Hf", 0.8622, 0.6036, 0.7859], ["O", 0.3994, 0.2263, 0.8604], ["O", 0.4473, 0.9787, 0.6876], ["Hf", 0.6744, 0.689, 0.565], ["O", 0.5174, 0.6899, 0.5913], ["O", 0.192, 0.5795, 0.7031], ["Hf", 0.1891, 0.882, 0.6273], ["O", 0.757, 0.5824, 0.5247], ["O", 0.6252, 0.7956, 0.6838], ["O", 0.6341, 0.1051, 0.4992], ["O", 0.6726, 0.7715, 0.7794], ["Hf", 0.0767, 0.6491, 0.9048], ["O", 0.9152, 0.9962, 0.5213], ["O", 0.0243, 0.8084, 0.8873], ["O", 0.8663, 0.3308, 0.8801], ["O", 0.7166, 0.1433, 0.8883], ["O", 0.4735, 0.4026, 0.7689], ["Hf", 0.7396, 0.4219, 0.5519], ["O", 0.8713, 0.1754, 0.8186]]}, "definitions": "The barrier for holes is the channel's valence edge less the insulator's, and that for electrons is the insulator's conduction edge less the channel's. By our own rule, the glass's valence edge passes over one filled level for every 20 anions, which in oxides usually puts it 0.2 to 0.7 eV under the highest, and with nitrogen can put it further. Its conduction edge passes over up to as many empty levels that are spread over fewer than ten atoms.", "run_times": ["r²SCAN and HSE06 on the channel's crystal in our DFT code (8 atoms): 28 s on 16 vCPUs (AMD EPYC).", "melt, quench and vibrations of the glass with PET-MAD, 6 runs (98 atoms): 840 to 2,574 s each on 4 vCPUs (AMD EPYC, Intel Xeon).", "r²SCAN relaxation of the glass in our DFT code, 6 runs (98 atoms): 110 to 1,325 s each on 16 vCPUs (AMD EPYC, Intel Xeon).", "levels of the glass in our DFT code, once with HSE06 and twice with dielectric-dependent PBE0, 6 runs (98 atoms): 412 to 1,794 s each on 16 vCPUs (AMD EPYC, Intel Xeon).", "melt and quench of the insulator on the channel with PET-MAD, 10 runs (240 atoms): 470 to 1,555 s each on 16 vCPUs (AMD EPYC, Intel Xeon).", "r²SCAN relaxation of the stack in our DFT code, 10 runs (240 atoms): 395 to 1,378 s each on 16 vCPUs (AMD EPYC, Intel Xeon)."]}